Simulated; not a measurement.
{"material": "amorphous SiO₂/largely crystalline HfO₂ with an oxide layer of 50% Ga and 50% Nb", "family": "dipole layers between amorphous silica and largely crystalline hafnia", "design": {"dopant": "Ga", "codopant": "Nb", "share": 50}, "added_cations_1e14_per_cm2": {"Ga": 3.63, "Nb": 3.63}, "method": "Learned potentials made this structure. NEP89 quenched the two films, and PET-MAD relaxed them, and then, with every mass set to 25 u, melted the middle of the stack at 5000 K, held it at 3200 K for 4.5 ps, cooled it to 1400 K in 9 ps and then to 100 K, and relaxed it. r²SCAN in our DFT code at 500 eV (PAW, Γ point, dipole correction) then relaxed it for up to 12 steps, towards 0.12 eV/Å. Atoms tagged 0 stayed where the potentials put them, and those tagged 2 moved as one body. The undoped stacks' and crystalline oxides' values were calculated beforehand in our DFT code, with the same PAW files. A threshold shift is the vacuum step of a blank, which is the same stack with a layer of HfO₂, less this stack's.", "check_against_measurements": {"summary": "This method missed its check against measured shifts twice. At first, against the stack with no layer, only three of La, Al, Y, Mg and Sc had the right sign, where four were asked. The blank was brought in after that, and Ti, Ta, Sr and three lanthanides were tried, the last with Y standing in for them in the melt. Differences between layers were then 0.32 V off (root mean square), where 0.25 was allowed and predicting no change gives 0.44. Against the blank, ten of the 11 shifts were too negative, and two of the three measured as positive weren't reproduced. The most negative shift was about twice the largest reported for it, and for the four new elements with negative measured shifts, differences were no better than predicting none. So the check supports a large change's direction, and not its size. Most measured doses are unknown, and two values are inferred from abstracts. The other elements, and the gap, thickness and energy, are unchecked.", "properties": {"threshold shift": {"bar": "missed, with differences between layers 0.32 V off, where 0.25 was allowed and predicting no change gives 0.44, and two of three measured positive shifts not reproduced", "least_change_taken_as_resolved": "0.75 V"}}}, "limits": "There is no silicon channel, gate metal or fixed charge, and the layer was put at the interface by hand. The potentials have no explicit long-range electrostatics. PET-MAD's energies favour large dipoles more than r²SCAN's do, so it probably exaggerates differences between layers. The slab's free faces can set its gap. The melt's height is fixed by an assumed volume for each oxide, which the added thickness mostly repeats.", "zero_of_the_shifts": "The blank only adds HfO₂ to HfO₂, which should shift nothing, yet its vacuum step lies 0.26 ± 0.05 V from that of the stack with no layer, for an unknown cause. So the zero of these shifts is unsure by about that much, and those from the blank were mostly more negative than the measured ones. This layer's mean shift is negative from the blank and positive from the stack with no layer, so the calculation doesn't show which way it moves a threshold.", "cells": 127, "threshold_shift_V": {"mean": -0.053, "standard_error": 0.07}, "added_thickness_angstrom": {"mean": 2.757, "standard_error": 0.023}, "slab_gap_r2SCAN_plus_HSE06_opening_eV": {"mean": 4.368, "standard_error": 0.042}, "energy_per_cation_from_crystalline_oxide_eV": {"mean": 0.173, "standard_error": 0.033}, "single_cells_shifts_V": [0.11, 0.28, -0.07, -1.49, -1.23, 0.62, 0.57, -1.4, -0.34, 0.33, -0.26, 0.63, 0.22, 0.46, -0.43, 0.68, -1.48, -1.33, 1.05, 0.68, -0.21, -0.04, 0.71, 0.77, -0.45, 0.54, 0.37, -1.41, 0.72, -0.03, 0.64, -0.91, -0.33, 1.55, 0.9, 0.23, 0.24, -0.73, -0.48, -0.41, 1.11, 0.6, 0.3, 0.36, 0.43, -0.21, 0.72, 1.17, 1.3, 0.36, 0.04, 0.8, -0.5, -0.22, -0.38, -1.2, -0.35, -1.81, -0.95, 0.6, 0.14, 0.29, -0.15, 0.35, -0.12, 0.72, 0.34, -0.79, 0.38, 0.36, -0.15, 1.58, 0.32, -1.43, -0.45, -0.21, -0.3, -0.55, -0.11, 0.13, 0.29, -0.72, -0.64, -0.34, -0.1, 1.06, 0.22, 0.09, -0.01, -0.91, -0.75, 0.83, 0.24, -0.96, 1.23, -1.55, -0.55, -0.69, -3.73, -1.0, 0.07, -0.41, -0.12, -0.11, 1.38, 0.29, 0.13, 0.22, -1.07, -0.44, 0.74, -0.4, 0.56, -0.16, -0.55, -0.28, -1.06, -0.17, -0.57, -0.53, 0.9, 1.05, -0.02, -0.68, 0.1, 0.19, 0.37], "report": "Means over 127 cells, each ± its standard error. Learned potentials melted, quenched and relaxed them, and r²SCAN relaxed their middles further.\nLeft out: 1 because an atom of the melt reached an outer face.\nThreshold shift from the blank: −0.05 ± 0.07 V. Single cells scatter by 0.78 V, with quartiles of −0.47, −0.02 and +0.40 V.\nThat is a dipole of −0.02 ± 0.03 D for each added cation, counted positive where the hafnia's side is positive.\nFrom the stack with no layer, the shift would be +0.21 ± 0.08 V. The check against measurements didn't settle which zero is better. The two zeros give opposite signs here.\nFormal ionic charges on the same atoms, with no electronic screening, would give −0.53 ± 0.31 V from the blank.\nIn 4 of the cells, HSE06 at fixed atoms moves the shift by −0.02 ± 0.03 V. That isn't included.\nNo measured shift was compared for Ga.\nNo measured shift was compared for Nb.\nGa: effective coordination number 4.1, with Ga–O bonds of 1.86 Å. Of its oxygens, 33% also bind Si and 52% Hf. Its depths have a standard deviation of 2.1 Å.\nNb: effective coordination number 4.6, with Nb–O bonds of 1.91 Å. Of its oxygens, 23% also bind Si and 55% Hf. Its depths have a standard deviation of 1.6 Å.\nAgainst the stack with no layer, Si–O–Si bridges change by −1.1 ± 0.2 a cell, and oxygens on just one Si by +2.4 ± 0.4. Against the blank, whose HfO₂ itself opens about two bridges, they change by +0.9 ± 0.2 and −1.7 ± 0.3.\nThickness added to the stack with no layer: +2.76 ± 0.02 Å. The melt was held 2.62 Å taller, by an assumed 36.0 Å³ for each added cation with its oxygen, so this thickness mostly repeats an input.\nGap of the whole slab: 4.37 ± 0.04 eV, against 5.09 in the blank. It is r²SCAN's mean of 3.29 eV, plus the 1.08 eV that HSE06 adds in 4 of the cells.\nIn r²SCAN the highest filled state lies 95% on O, with 30% in the two unmelted outer layers. In r²SCAN the lowest empty state lies 60% on Nb, 33% on O, 5% on Hf, with 2% in the two unmelted outer layers. A state's shares are as our DFT code divides it among the atoms, and another division would give other shares.\nEnergy to take in a cation from Ga₂O₃ (space group 12, relaxed in r²SCAN in VASP) and Nb₂O₅ (space group 15, relaxed in r²SCAN in VASP): +0.17 ± 0.03 eV. It includes what the fast quench leaves in the glass.\nr²SCAN's root mean square force on the melted atoms was 0.17 eV/Å before it relaxed them. The largest force left in a cell has a median of 0.10 eV/Å, and is at most 1.99.", "run_times": ["melt and quench of 2 cells with the learned potential PET-MAD, 64 runs (168 atoms): 3,096 to 5,842 s each on 4 vCPUs (AMD EPYC, Intel Xeon).", "r²SCAN relaxation in our DFT code, 127 runs (168 atoms): 116 to 860 s each on 16 vCPUs (AMD EPYC, Intel Xeon).", "HSE06 single point in our DFT code, 4 runs (168 atoms): 423 to 811 s each on 16 vCPUs (AMD EPYC, Intel Xeon)."]}